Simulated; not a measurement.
{"formula": "ZrMoZn4", "space_group": "F-43m", "property": "optical response and colour of a metal", "method": {"name": "r²SCAN", "program": "dft", "known_error": "In our tests on 21 metals, its reflectance near 633 nm missed the measured one by 4 percentage points in the median, but by 19 to 28 in copper, TiN and AuAl₂, and in an earlier test by 38 in VN."}, "notes": ["The spectrum is that of independent particles, without local fields or spin–orbit coupling. The free electrons' damping isn't calculated, but taken as 0.1 eV. The transitions between bands are smeared by 0.1 eV, and their lifetimes, which would smooth peaks and dips, are left out.", "A reflectance is a flat surface's at normal incidence, and the colour is that of its mirror reflection in daylight. They and ε are means over polarisations. The film is free-standing and has that mean ε, and the sunlight is AM1.5G. The sphere is far smaller than the wavelength, and a value for a range is a mean over photon energy. The dip is the lowest clear local minimum from 390 to 750 nm, and its place is only rough.", "The lowest plasmon is taken as the first energy at which ε₁ rises through zero with an ε₂ under 2, or under 5 if that zero is sharp. The strongest peak of energy loss can lie far higher. Over 8 eV ε₁ often grazes zero, so the plasmon can be many eV wide, and another zero could have counted. Its energy hasn't been tested against measurement."], "structure": {"cell": {"a": 7.103}, "sites": [["Zr", "4a", 0, 0, 0], ["Mo", "4c", 0.25, 0.25, 0.25], ["Zn", "16e", 0.6242, 0.6242, 0.6242]], "relaxed_in": "r²SCAN", "starting_structure": "a calculated one from the Alexandria database"}, "values": {"unscreened_plasma_energy_of_free_electrons_eV": 2.4, "lowest_plasmon_eV": 15.56, "interband_onset_eV": null, "reflectance_percent": {"450 nm": 51, "550 nm": 51, "633 nm": 53, "650 nm": 53}, "permittivity_at_633_nm": {"ε1": 7.4, "ε2": 24}, "dip_in_reflectance": {"wavelength_nm": 740, "reflectance_percent": 49}, "interband_ε2": {"0.5 eV": 75, "0.75 eV": 34, "1 eV": 42, "1.25 eV": 30, "1.5 eV": 22, "2 eV": 23, "3 eV": 23, "5 eV": 7.2}, "colour_CIELAB": {"L*": 77, "a*": 1, "b*": 0, "C*": 1}, "sunlight_absorbed_by_an_opaque_piece_percent": 45, "daylight_through_a_10_nm_film_percent": 20, "absorption_of_a_small_sphere_in_water_um2_per_um3": {"400 to 700 nm": 10, "700 to 1350 nm": 4.7}, "mean_interband_ε2_from_800_to_2500_nm": 38}, "ground_state": {"method": "r²SCAN", "program": "dft", "energy_above_hull_meV_per_atom": 6, "magnetic_order": "none"}, "notes_on_the_results": {"notes": ["The mean ε₁ first rises through zero at 0.24 eV, but with an ε₂ of 48 that is too damped to count as a plasmon. The lowest zero that is sharp, or has little loss, is the plasmon at 15.56 eV.", "Up to 8 eV, the mean ε₂ of the transitions between bands has local peaks of 75 at 0.5 eV and 12 at 6.4 eV. It is already over 1 at 0.3 eV, the lowest energy that is looked at, so no onset is given. A clear window, in which it stays under 1 just above the plasmon, is looked for only where the plasmon lies under 5 eV.", "Between 0.5 and 5 eV, a small sphere of it in water absorbs with its most prominent peak at 4.76 eV, where its cross-section for each volume is 66 μm² per μm³ and ε is −1.5 + 7.1i. The sphere's plasmon needs ε₁ near −3.5 and a small ε₂."]}, "run_times": {"this_property": ["r²SCAN single point with independent-particle optics (6 atoms, 9×9×9 k-mesh, 76 bands, k·p interpolation between the k-points): 31 s on 4 vCPUs (AMD EPYC)."]}}